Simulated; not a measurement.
{"formula": "C8H14S4", "space_group": "P-1", "property": "relaxed structure and formation energy", "method": {"name": "r²SCAN+rVV10", "program": "dft", "known_error": "On molecular and organic crystals with hydrogen in our tests, none with a Hubbard U, it put 14 formation energies 0.1 eV per atom below their measured enthalpies, and made volumes 5% too small, on average. Its competing phases and elements may have used any of our builds. Put on one zero, their energies agreed within 0.13 meV per atom in nine of ten, but about one magnetic run in fifty ended in another state."}, "notes": ["The hull is built from a list of measured and predicted phases of these elements, in the same method. Most of those were relaxed by a learned potential and then loosely by DFT, which in a few left the potential's cell as it was.", "The formation energy leaves out zero-point energy, which matters with so much hydrogen.", "The cohesive energy is relative to free atoms, and not to free molecules.", "An organic compound can lie far above the hull and still keep, since its bonds change only over high barriers.", "The groups are judged by their atoms' distances, and leave out bonds to metals.", "A label such as C1 counts that element's sites, in the structure's order.", "The formation energy is relative to graphite, H₂ molecules and orthorhombic S₈.", "Our list of phases has no other structure of this formula, so none was compared.", "In a crystal of molecules, the gap in r²SCAN+rVV10 was typically 35 to 45% narrower than by G₀W₀ in our tests."], "structure": {"cell": {"a": 6.314, "b": 7.192, "c": 12.252, "alpha": 101.05, "beta": 97.53, "gamma": 104.74}, "sites": [["C", "2i", 0.0679, 0.4929, 0.322], ["C", "2i", 0.0528, 0.8829, 0.709], ["C", "2i", 0.0593, 0.703, 0.7617], ["C", "2i", 0.185, 0.1182, 0.3353], ["C", "2i", 0.1804, 0.7728, 0.9944], ["C", "2i", 0.3276, 0.6579, 0.943], ["C", "2i", 0.3585, 0.1372, 0.6266], ["C", "2i", 0.4313, 0.2014, 0.754], ["H", "2i", 0.0426, 0.6157, 0.2868], ["H", "2i", -0.0074, 0.4974, 0.5981], ["H", "2i", 0.1271, 0.7226, 0.0678], ["H", "2i", 0.1797, -0.0067, 0.3742], ["H", "2i", 0.2465, 0.5083, 0.3396], ["H", "2i", 0.2749, 0.2538, 0.3987], ["H", "2i", 0.2626, 0.9317, 0.0184], ["H", "2i", 0.2772, 0.106, 0.2662], ["H", "2i", 0.2483, 0.2186, 0.5957], ["H", "2i", 0.2576, 0.4993, 0.9348], ["H", "2i", 0.4401, 0.8637, 0.2165], ["H", "2i", 0.4968, 0.7075, 0.9931], ["H", "2i", 0.4904, 0.3625, 0.783], ["H", "2i", 0.5003, 0.1547, 0.5829], ["S", "2i", 0.0702, 0.2817, 0.111], ["S", "2i", 0.1868, 0.1194, 0.8137], ["S", "2i", 0.2127, 0.8754, 0.5926], ["S", "2i", 0.3525, 0.7111, 0.8061]], "relaxed_in": "r²SCAN+rVV10", "before_relaxation": {"source": "a measured one from the Crystallography Open Database", "space_group": "P-1", "cell": {"a": 6.486, "b": 7.358, "c": 12.386, "alpha": 101.2, "beta": 95.68, "gamma": 106.4}, "sites": [["C", "2i", 0.0368, 0.4894, 0.3195], ["C", "2i", 0.0734, 0.8815, 0.7101], ["C", "2i", 0.0788, 0.7054, 0.762], ["C", "2i", 0.1575, 0.1255, 0.3345], ["C", "2i", 0.1758, 0.7742, 0.9906], ["C", "2i", 0.3258, 0.67, 0.9429], ["C", "2i", 0.3729, 0.1358, 0.6282], ["C", "2i", 0.436, 0.2021, 0.7528], ["H", "2i", 0.013, 0.587, 0.283], ["H", "2i", 0.028, 0.508, 0.617], ["H", "2i", 0.128, 0.738, 0.051], ["H", "2i", 0.159, 0.016, 0.367], ["H", "2i", 0.186, 0.509, 0.336], ["H", "2i", 0.232, 0.241, 0.382], ["H", "2i", 0.238, 0.918, 0.013], ["H", "2i", 0.242, 0.122, 0.284], ["H", "2i", 0.271, 0.206, 0.604], ["H", "2i", 0.283, 0.545, 0.932], ["H", "2i", 0.436, 0.845, 0.212], ["H", "2i", 0.456, 0.708, 0.986], ["H", "2i", 0.479, 0.336, 0.769], ["H", "2i", 0.495, 0.14, 0.593], ["S", "2i", 0.0587, 0.2841, 0.1149], ["S", "2i", 0.1966, 0.1156, 0.8114], ["S", "2i", 0.2347, 0.8773, 0.5962], ["S", "2i", 0.3618, 0.7222, 0.8095]]}}, "values": {"formation_energy_eV_per_atom": -0.083, "energy_above_hull_meV_per_atom": 91, "cohesive_energy_eV_per_atom": 4.19, "band_gap_eV": 3.78, "gap_is_direct": false, "least_direct_gap_eV": 3.8, "density_g_per_cm3": 1.53, "volume_Å3_per_atom": 9.97, "magnetic_order": "none", "covalent_groups_of_non_metals_per_formula_unit": {"C8H14S4": 1}, "dimensions_of_bonding": 0, "is_polar": false, "nearest_neighbours_Å": {"C–H": 1.09, "C–C": 1.51, "C–S": 1.81}, "neighbours": {"C1 and C4": "3 H at 1.09 Å and 1 C at 1.53 Å", "C2 and C3": "2 C at 1.53 to 1.56 Å (111 to 112° apart) and 2 S at 1.84 to 1.85 Å", "C5, C6, C7 and C8": "2 H at 1.09 Å (109 to 110° apart), 1 C at 1.51 Å and 1 S at 1.81 Å (C–C–S 107 to 108°)", "H1, H2, H3, H4, H5, H6, H7, H8, H9, H10, H11, H12, H13 and H14": "1 C at 1.09 Å", "S1, S2, S3 and S4": "2 C at 1.81 to 1.85 Å (97 to 98° apart)"}, "lowest_mixture_of_other_formulas": [{"formula": "CH4", "space_group": "I-43m", "share_of_atoms": 0.673, "formation_energy_eV_per_atom": -0.258, "structure_is_from": "the Materials Project"}, {"formula": "C", "share_of_atoms": 0.173}, {"formula": "S", "share_of_atoms": 0.154}], "energy_above_that_mixture_meV_per_atom": 91}, "measured": ["Measured at 223 K: a = 6.486 Å, b = 7.358 Å, c = 12.386 Å, α = 101.20°, β = 95.68° and γ = 106.40° (Chen et al., New Journal of Chemistry, 2002; COD 7050960). The relaxed volume is 5.5% smaller. In the measured cell, the relaxed fractional coordinates put every atom but H within 0.20 Å of its measured place, and every H within 0.40 Å. A measured place of H is often rough, above all where it was found with X-rays, which hardly see H and put it too near the atom that it is bonded to."], "notes_on_the_results": {"notes": ["DFT reaches this structure both by itself and after a learned potential has taken the relaxation's first steps. No distortion of lower symmetry was looked for, except any that an order of spins or orbitals brings, so the crystal may be unstable against one.", "Its volume ends 6% smaller than in the measured structure from which it began. The calculation leaves out thermal and zero-point expansion.", "The strongest bonds, judged by their lengths, form separate C₈H₁₄S₄ groups, and the shortest contact between those is H–H at 2.27 Å. Between atoms other than H it is C–C at 3.56 Å.", "No moments survive from a start with parallel spins.", "The band gap is indirect, from the zone-boundary point k = (0.5, 0, −0.5) to a point near k = (−0.49, 0.33, 0.51). The least direct gap lies at the zone-boundary point k = (0.5, 0, −0.5). Here k is in the reciprocal axes of the conventional cell."]}, "run_times": {"relaxation_and_ground_state": ["The learned potential PET-MAD, first guess at the structure, which DFT may not use (52 atoms): 29 s on 4 vCPUs (AMD EPYC).", "r²SCAN+rVV10 single point, 2 runs (52 atoms, 18 k-points, spin-polarised): 9 to 13 s each on 16 vCPUs.", "r²SCAN+rVV10 relaxation, 3 runs (52 atoms): from 13 s (18 k-points, 10 steps) to 26 s (90 k-points, 2 steps) on 16 vCPUs, summing to 62 s.", "r²SCAN+rVV10 single point with band energies, 3 runs (52 atoms, 24 k-points): from 10 s (bands at 15 k-points) to 28 s (bands at 111 k-points) on 16 vCPUs (Intel Xeon), summing to 62 s.", "Together these used 41 vCPU-minutes."]}}